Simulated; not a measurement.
{"series": "Wet etching by water, with 4 further water molecules: Si(OSiH₃)–OSiH₃, with OH or F on the centre", "what_changes": "the number of F groups on the centre", "about": "These values are gathered from the members' own records, and the series may have further members that aren't given here. A pair of members is compared in the methods that have both. The methods disagree on it if two put it in opposite orders, each by more than any stated margin, and it's otherwise too close to tell if one is within that margin. Signs are counted likewise. A percentage is null where the mean size is within the margin. Agreement between methods doesn't show that they're right.", "quantities": [{"quantity": "the free-energy barrier at 25 °C, in kJ/mol, as the largest rise from the separate reactants, their complex or an intermediate", "methods_and_checks": ["Each cluster is a free molecule, whose name gives the bond that breaks after a dash, or as atoms 1 and 2 of its SMILES, and one step's rate isn't a film's etch rate. The functionals' values are def2-TZVPD single points by PySCF 2.15.1, in SMD water unless another continuum is named, on B3LYP-D4's structures, which a learned potential proposed, and with B3LYP-D4's vibrations. Any CCSD(T) is Psi4 1.11's DLPNO, with MP2's correction to the basis limit and ωB97M-V's solvation. The separate reactants are the cluster alone, and the etchant with its waters, each at 1 mol/L but for water, which is pure. Every method's barrier is along the path whose top is the lowest found by ωB97M-V, though it may start from a minimum beside that path, and every method's highest free energy is on that same path, which needn't be the lowest by the other methods. These calculations missed their check against measurements. ωB97M-V's barriers are 13 kJ/mol (17%) off on average for molecules in water, and order 49 of 53 clearly different pairs rightly, but its differences are about as far off as the measured ones are large. Against films' etch rates it's 27 kJ/mol (30%) off for Si, Ge and their compounds, and 44 (54%) too low for metals' oxides. It orders only 24 of 35 clear pairs of films rightly, and wrongly makes nitride faster than silica in dilute HF, and Ge slower than Si in H₂O₂."], "members": [{"member": "Si(OSiH₃)(OH)₂–OSiH₃", "note": "Associative.", "ωB97M-V": 81.1, "PBE0-D3(BJ)": 75.6, "r²SCAN-D4": 67.4, "LC-ωPBE-D3(BJ)": 79.9, "ωB97M-V in C-PCM": 92.1}, {"member": "Si(OSiH₃)F₂–OSiH₃", "note": "Associative.", "ωB97M-V": 45.3, "PBE0-D3(BJ)": 50.3, "r²SCAN-D4": 42.5, "LC-ωPBE-D3(BJ)": 50.2, "ωB97M-V in C-PCM": 55.1}], "agreement": {"margin": 4.0, "all methods": {"on_each_member's_sign": {"agree": 2, "disagree": 0}, "on_each_pair's_order": {"agree": 1, "disagree": 0}}, "PBE0-D3(BJ) against ωB97M-V": {"on_each_member's_sign": {"agree": 2, "disagree": 0}, "on_each_pair's_order": {"agree": 1, "disagree": 0}, "mean_difference": -0.25, "mean_absolute_difference_as_percent_of_the_mean_size": 8.3, "mean_absolute_difference_in_changes_between_members_as_percent_of_their_mean_size": 29.3}, "r²SCAN-D4 against ωB97M-V": {"on_each_member's_sign": {"agree": 2, "disagree": 0}, "on_each_pair's_order": {"agree": 1, "disagree": 0}, "mean_difference": -8.25, "mean_absolute_difference_as_percent_of_the_mean_size": 13.1, "mean_absolute_difference_in_changes_between_members_as_percent_of_their_mean_size": 30.4}, "LC-ωPBE-D3(BJ) against ωB97M-V": {"on_each_member's_sign": {"agree": 2, "disagree": 0}, "on_each_pair's_order": {"agree": 1, "disagree": 0}, "mean_difference": 1.85, "mean_absolute_difference_as_percent_of_the_mean_size": 4.8, "mean_absolute_difference_in_changes_between_members_as_percent_of_their_mean_size": 17.0}, "ωB97M-V in C-PCM against ωB97M-V": {"on_each_member's_sign": {"agree": 2, "disagree": 0}, "on_each_pair's_order": {"agree": 1, "disagree": 0}, "mean_difference": 10.4, "mean_absolute_difference_as_percent_of_the_mean_size": 16.5, "mean_absolute_difference_in_changes_between_members_as_percent_of_their_mean_size": 3.4}}}, {"quantity": "the path's highest free energy above the separate reactants at 25 °C, in kJ/mol", "methods_and_checks": ["Each cluster is a free molecule, whose name gives the bond that breaks after a dash, or as atoms 1 and 2 of its SMILES, and one step's rate isn't a film's etch rate. The functionals' values are def2-TZVPD single points by PySCF 2.15.1, in SMD water unless another continuum is named, on B3LYP-D4's structures, which a learned potential proposed, and with B3LYP-D4's vibrations. Any CCSD(T) is Psi4 1.11's DLPNO, with MP2's correction to the basis limit and ωB97M-V's solvation. The separate reactants are the cluster alone, and the etchant with its waters, each at 1 mol/L but for water, which is pure. Every method's barrier is along the path whose top is the lowest found by ωB97M-V, though it may start from a minimum beside that path, and every method's highest free energy is on that same path, which needn't be the lowest by the other methods. These calculations missed their check against measurements. ωB97M-V's barriers are 13 kJ/mol (17%) off on average for molecules in water, and order 49 of 53 clearly different pairs rightly, but its differences are about as far off as the measured ones are large. Against films' etch rates it's 27 kJ/mol (30%) off for Si, Ge and their compounds, and 44 (54%) too low for metals' oxides. It orders only 24 of 35 clear pairs of films rightly, and wrongly makes nitride faster than silica in dilute HF, and Ge slower than Si in H₂O₂."], "members": [{"member": "Si(OSiH₃)(OH)₂–OSiH₃", "ωB97M-V": 81.1, "PBE0-D3(BJ)": 75.6, "r²SCAN-D4": 67.4, "LC-ωPBE-D3(BJ)": 79.9, "ωB97M-V in C-PCM": 92.1}, {"member": "Si(OSiH₃)F₂–OSiH₃", "ωB97M-V": 45.3, "PBE0-D3(BJ)": 50.3, "r²SCAN-D4": 42.5, "LC-ωPBE-D3(BJ)": 50.2, "ωB97M-V in C-PCM": 55.1}], "agreement": {"margin": 4.0, "all methods": {"on_each_member's_sign": {"agree": 2, "disagree": 0}, "on_each_pair's_order": {"agree": 1, "disagree": 0}}, "PBE0-D3(BJ) against ωB97M-V": {"on_each_member's_sign": {"agree": 2, "disagree": 0}, "on_each_pair's_order": {"agree": 1, "disagree": 0}, "mean_difference": -0.25, "mean_absolute_difference_as_percent_of_the_mean_size": 8.3, "mean_absolute_difference_in_changes_between_members_as_percent_of_their_mean_size": 29.3}, "r²SCAN-D4 against ωB97M-V": {"on_each_member's_sign": {"agree": 2, "disagree": 0}, "on_each_pair's_order": {"agree": 1, "disagree": 0}, "mean_difference": -8.25, "mean_absolute_difference_as_percent_of_the_mean_size": 13.1, "mean_absolute_difference_in_changes_between_members_as_percent_of_their_mean_size": 30.4}, "LC-ωPBE-D3(BJ) against ωB97M-V": {"on_each_member's_sign": {"agree": 2, "disagree": 0}, "on_each_pair's_order": {"agree": 1, "disagree": 0}, "mean_difference": 1.85, "mean_absolute_difference_as_percent_of_the_mean_size": 4.8, "mean_absolute_difference_in_changes_between_members_as_percent_of_their_mean_size": 17.0}, "ωB97M-V in C-PCM against ωB97M-V": {"on_each_member's_sign": {"agree": 2, "disagree": 0}, "on_each_pair's_order": {"agree": 1, "disagree": 0}, "mean_difference": 10.4, "mean_absolute_difference_as_percent_of_the_mean_size": 16.5, "mean_absolute_difference_in_changes_between_members_as_percent_of_their_mean_size": 3.4}}}, {"quantity": "the free energy of the whole reaction with the neutral reagent, between separate molecules with no explicit water at 25 °C, in kJ/mol", "methods_and_checks": ["Each cluster is a free molecule, whose name gives the bond that breaks after a dash, or as atoms 1 and 2 of its SMILES, and one step's rate isn't a film's etch rate. The functionals' values are def2-TZVPD single points by PySCF 2.15.1, in SMD water unless another continuum is named, on B3LYP-D4's structures, which a learned potential proposed, and with B3LYP-D4's vibrations. Any CCSD(T) is Psi4 1.11's DLPNO, with MP2's correction to the basis limit and ωB97M-V's solvation. The separate reactants are the cluster alone, and the etchant with its waters, each at 1 mol/L but for water, which is pure.", "Against eight measured equilibria, ωB97M-V's net reactions are 28 kJ/mol (109%) too favourable for the four in which HF replaces a borate's OH, and 6 (47%) off on average for the rest."], "members": [{"member": "Si(OSiH₃)(OH)₂–OSiH₃", "ωB97M-V": 6.2, "PBE0-D3(BJ)": 7.0, "r²SCAN-D4": 5.2, "LC-ωPBE-D3(BJ)": 8.9, "CCSD(T)": 8.4, "ωB97M-V in C-PCM": 6.6}, {"member": "Si(OSiH₃)F₂–OSiH₃", "ωB97M-V": 6.5, "PBE0-D3(BJ)": 7.6, "r²SCAN-D4": 5.5, "LC-ωPBE-D3(BJ)": 9.4, "CCSD(T)": 9.1, "ωB97M-V in C-PCM": 7.0}], "agreement": {"margin": 4.0, "all methods": {"on_each_member's_sign": {"agree": 2, "disagree": 0}, "on_each_pair's_order": {"agree": 0, "disagree": 0, "too_close_to_tell": 1}}, "PBE0-D3(BJ) against ωB97M-V": {"on_each_member's_sign": {"agree": 2, "disagree": 0}, "on_each_pair's_order": {"agree": 0, "disagree": 0, "too_close_to_tell": 1}, "mean_difference": 0.95, "mean_absolute_difference_as_percent_of_the_mean_size": 15.0, "mean_absolute_difference_in_changes_between_members_as_percent_of_their_mean_size": null}, "r²SCAN-D4 against ωB97M-V": {"on_each_member's_sign": {"agree": 2, "disagree": 0}, "on_each_pair's_order": {"agree": 0, "disagree": 0, "too_close_to_tell": 1}, "mean_difference": -1.0, "mean_absolute_difference_as_percent_of_the_mean_size": 15.7, "mean_absolute_difference_in_changes_between_members_as_percent_of_their_mean_size": null}, "LC-ωPBE-D3(BJ) against ωB97M-V": {"on_each_member's_sign": {"agree": 2, "disagree": 0}, "on_each_pair's_order": {"agree": 0, "disagree": 0, "too_close_to_tell": 1}, "mean_difference": 2.8, "mean_absolute_difference_as_percent_of_the_mean_size": 44.1, "mean_absolute_difference_in_changes_between_members_as_percent_of_their_mean_size": null}, "CCSD(T) against ωB97M-V": {"on_each_member's_sign": {"agree": 2, "disagree": 0}, "on_each_pair's_order": {"agree": 0, "disagree": 0, "too_close_to_tell": 1}, "mean_difference": 2.4, "mean_absolute_difference_as_percent_of_the_mean_size": 37.8, "mean_absolute_difference_in_changes_between_members_as_percent_of_their_mean_size": null}, "ωB97M-V in C-PCM against ωB97M-V": {"on_each_member's_sign": {"agree": 2, "disagree": 0}, "on_each_pair's_order": {"agree": 0, "disagree": 0, "too_close_to_tell": 1}, "mean_difference": 0.45, "mean_absolute_difference_as_percent_of_the_mean_size": 7.1, "mean_absolute_difference_in_changes_between_members_as_percent_of_their_mean_size": null}}}]}